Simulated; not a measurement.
{"formula": "BaCoCr2O8", "space_group": "C2/m", "property": "effective masses", "method": {"name": "r²SCAN+U without spin–orbit coupling or phonons, as the bare bands' conductivity masses, averaged over each edge's carriers at 300 K", "program": "The DFT code and BoltzTraP2 26.3.1"}, "notes": ["A carrier's mass is the harmonic mean over directions.", "The distance to the next band is the least at one k-point, among the states within 0.1 eV of the edge.", "A density-of-states mass is that of one band with both spins which would hold as many carriers.", "The moments are held in their order, which a real crystal may have lost at 300 K. Another order, even of nearly the same energy, can halve or double a heavy mass.", "These masses can depend strongly on the U, and with the same U two codes differed by a quarter in one of our tests. Real carriers in such a crystal may hop as small polarons, which are left out.", "Coordinates of k are in the reciprocal axes of the conventional cell.", "The remaining notes are on the crystal's structure and ground state.", "In our tests on oxides, the gap in r²SCAN with a U missed measured ones by 0.5 eV on average, and was about as often too wide as too narrow.", "r²SCAN+U can choose the wrong magnetic order, or give one to a crystal that really has none.", "With a U, an order of the d orbitals can distort a crystal far more than it really does."], "caution": "Some of these results are doubtful; see the notes after them.", "values": {"electron_mass_mₑ": 2.0, "electron_masses_by_direction_mₑ": {"along b": 1.2, "at 3° from a": 2.0, "at 3° from the normal to the ab plane": 4.3}, "electron_density_of_states_mass_mₑ": 1.2, "effective_density_of_conduction_states_at_300_K_per_cm3": 3.5e+19, "conduction_bottom_at": "Γ", "distance_to_the_next_conduction_band_of_its_spin_eV": 0.38, "distance_to_the_conduction_bottom_of_the_other_spin_eV": 0.33, "hole_mass_mₑ": 3.0, "hole_masses_by_direction_mₑ": {"at 2° from a": 1.7, "along b": 3.5, "at 2° from the normal to the ab plane": 8.2}, "hole_density_of_states_mass_mₑ": 2.1, "effective_density_of_valence_states_at_300_K_per_cm3": 7.6e+19, "valence_top_at": "zone-boundary point k = (1, 0, −0.5)", "distance_to_the_next_valence_band_of_its_spin_eV": 0.22, "distance_to_the_valence_top_of_the_other_spin_eV": 0.65}, "structure": {"cell": {"a": 9.372, "b": 5.47, "c": 7.195, "beta": 90.48}, "sites": [["Ba", "2a", 0, 0, 0], ["Co", "2c", 0, 0, 0.5], ["Cr", "4i", 0.3352, 0, 0.2502], ["O", "4i", 0.1702, 0, 0.324], ["O", "4i", 0.3311, 0, 0.0237], ["O", "8j", 0.0802, 0.2526, 0.6807]], "relaxed_in": "r²SCAN+U (U = 2.3 eV on Co and 1 eV on Cr)", "starting_structure": "a calculated one from the Alexandria database"}, "ground_state": {"method": "r²SCAN+U", "program": "dft", "energy_above_hull_meV_per_atom": 13, "magnetic_order": "ferromagnetic", "kind_of_order_is_decided_in_this_method": false}, "notes_on_the_results": {"notes": ["The remaining notes are on the crystal's structure and ground state.", "The crystal's structure is within 0.1 Å of space group P-3m1.", "The crystal's relaxation began in space group P-3m1 with 12 atoms in the primitive cell, and didn't keep that symmetry.", "The magnetic order is undecided, since the lowest states are too close to rank with confidence.", "The gap depends on the order: in r²SCAN+U and on the same k-points, another state, with opposed spins and no net moment, has a gap that is 0.08 eV wider."], "on_the_method": {"known_error": "We have no test on magnets or on bands as narrow as its holes', whose masses depend strongly on the functional and the U, and whose real carriers often hop as small polarons."}}, "run_times": {"this_property": ["r²SCAN+U single point with band energies, 5 runs (12 atoms, 240 k-points, spin-polarised): from 28 s (bands at 85 k-points) to 74 s (bands at 320 k-points) on 16 vCPUs (AMD EPYC), summing to 3.8 min.", "BoltzTraP2, band interpolation and Boltzmann transport (12 atoms, 6 bands, 589 irreducible k-points): 10 s on 4 vCPUs (AMD EPYC).", "Together these used 62 vCPU-minutes."]}}